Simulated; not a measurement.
{"formula": "UCuSb2", "space_group": "P2_1/m", "property": "plasma frequency and Fermi velocity", "method": {"name": "r²SCAN", "program": "The DFT code and BoltzTraP2 26.3.1", "known_error": "In our tests on 28 metals, its plasma frequencies missed the measured ones by 13% in the median and were mostly too high, most of all in the magnets Fe and FeSn, at 1.7 and 2.6 times the measured."}, "notes": ["BoltzTraP2 interpolated the bands from 2256 irreducible k-points. The sums over the Fermi surface are at 300 K, without spin–orbit coupling. The plasma frequency is Drude's, unscreened. All electrons are taken to have one mean free path λ, which isn't calculated. Correlations that make electrons heavier are left out.", "In reality an actinide's 5f bands are much changed by spin–orbit coupling and by correlation, which are left out, so these figures are only a rough guide wherever those bands reach the Fermi level.", "These are the figures of the magnetic order that is given, and can change much with that order.", "The remaining notes are on the crystal's structure and ground state.", "A partly filled 5f shell has several states in r²SCAN, and a calculation can end in one that is up to 0.1 eV per atom above the lowest, with another gap and another ranking of the magnetic orders. In our tests, r²SCAN's volumes for metals with moments on uranium ran from 4% too small to 7% too large. An order of the 5f electrons can distort a crystal far more here than it really does: in our tests it strained a cubic one by 3.5%.", "DFT can miss strong correlation in the 5f bands of uranium, so the real states at the Fermi level may be quite different.", "r²SCAN can give a metal moments that are too large, or that the real one lacks, and can choose the wrong order."], "caution": "The crystal's structure or ground state is in some doubt; see the notes after the results.", "structure": {"cell": {"a": 4.372, "b": 4.303, "c": 9.94, "beta": 91.12}, "sites": [["U", "2e", 0.2384, 0.25, 0.2512], ["Cu", "2e", 0.7795, 0.25, 0.9988], ["Sb", "2e", 0.2685, 0.25, 0.8448], ["Sb", "2e", 0.7478, 0.25, 0.4991]], "relaxed_in": "r²SCAN", "starting_structure": "a calculated one from the Materials Project"}, "values": {"plasma_frequency_eV": 3.69, "rms_fermi_velocity_1e5_m_per_s": 5.55, "resistivity_times_mean_free_path_1e-16_ohm_m2": 27.4, "lowest_plasma_frequency_eV": 1.71, "highest_plasma_frequency_eV": 4.4, "resistivity_times_mean_free_path_along_best_axis_1e-16_ohm_m2": 21.9, "resistivity_times_mean_free_path_along_worst_axis_1e-16_ohm_m2": 50.1, "spin_polarisation_of_current_percent": -58}, "ground_state": {"method": "r²SCAN", "program": "dft", "energy_above_hull_meV_per_atom": 3, "magnetic_order": "ferromagnetic", "kind_of_order_is_decided_in_this_method": false}, "notes_on_the_results": {"notes": ["The plasma frequency is 4.40 eV along a, 4.30 along b and 1.71 along c, with a root mean square of 3.69.", "The resistivity times λ is 21.9 × 10⁻¹⁶ Ω m² at 3° from the normal to the bc plane, 22.9 along b and 50.1 at 3° from c, with a harmonic mean of 27.4.", "The mean plasma frequency is 1.68 eV for the majority spin and 3.28 eV for the minority spin, which add in squares. In these sums the two spins have 0.33 and 0.07 states per eV and atom, with root-mean-square velocities of 2.78 and 11.9 × 10⁵ m/s. With one relaxation time, the current's spin polarisation is 58%, in favour of the minority spin.", "The remaining notes are on the crystal's structure and ground state.", "The crystal's relaxation began in space group P4/nmm with 8 atoms in the primitive cell, and didn't keep that symmetry.", "The ground state's moments on uranium are the spins alone, without the orbital moments that spin–orbit coupling brings. The real moments on uranium, and their order, may be quite different, and in many such metals they vanish.", "The magnetic order is undecided, since an order that lay near or below parallel spins in rougher runs has no final run on this structure."]}, "run_times": {"this_property": ["r²SCAN single point with band energies, 11 runs (8 atoms, 486 k-points, spin-polarised): from 2.1 min (bands at 113 k-points) to 3.9 min (bands at 564 k-points) on 16 vCPUs (AMD EPYC), summing to 28 min.", "BoltzTraP2, band interpolation and Boltzmann transport, 4 runs (8 atoms, 13 bands): from 12 s (113 irreducible k-points) to 35 s (2,256 irreducible k-points) on 4 vCPUs (AMD EPYC), summing to 82 s.", "Together these used 7.6 vCPU-hours."]}}